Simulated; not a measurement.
{"formula": "Rb2SeI2Cl4", "space_group": "I4/m", "property": "point defect", "of": {"defect": "Cl vacancy"}, "method": {"name": "DD-RSH-CAM supercell at one k-point, with the atoms held where r²SCAN+rVV10 left them after a search in PBEsol, and corrected for its size", "program": "VASP 6.6.1, with our DFT code for the band gap and the permittivities, and pydefect 0.10.1 for the correction", "known_error": "Seven anion vacancies' levels were 0.2 eV from measured ones on average."}, "notes": ["Charges from +1 to −1 were calculated, in a supercell of 54 atoms whose images lie 12.6 Å apart. There, at one mean-value k-point, away from Γ, VASP relaxed five defect structures with PBEsol, and then, with r²SCAN+rVV10, the best at each charge that the defect held. A relaxation stops, often at its first step in the second functional, once it is predicted to gain under 4 meV more in the first or 8 meV in the second, and that gain is counted. One that runs out of steps may have up to 50 meV left. The size correction (after Kumagai and Oba) uses a static permittivity of 8.0 to 11.1 by axis.", "The remaining notes are on the crystal's structure and ground state.", "The gap of a halide in r²SCAN+rVV10 is typically 25 to 35% too narrow, by our tests.", "With spin–orbit coupling a gap in r²SCAN+rVV10 is usually too narrow, so it needn't be nearer the real one than the gap without."], "caution": "Some of these results are doubtful; see the notes after them.", "structure": {"cell": {"a": 7.555, "c": 10.117}, "sites": [["Rb", "4d", 0, 0.5, 0.25], ["Se", "2a", 0, 0, 0], ["I", "4e", 0, 0, 0.2762], ["Cl", "8h", 0.2048, 0.2466, 0]], "relaxed_in": "r²SCAN+rVV10", "starting_structure": "a calculated one, made by putting other elements into a structure from the Materials Project or the Crystallography Open Database and relaxing it with the learned potential PET-OMat"}, "values": {"host_band_gap_eV": 2.66}, "ground_state": {"method": "r²SCAN+rVV10", "program": "our DFT code", "energy_above_hull_meV_per_atom": 37, "magnetic_order": "none"}, "notes_on_the_results": {"notes": ["VASP then ran DD-RSH-CAM on three of the defect's structures and on the perfect cell, with the atoms held. Those are the states that were stable in r²SCAN or might become so, and the hybrid hasn't tested any other charge. The valence-band top is the perfect cell's highest level, moved by r²SCAN's step from its k-point to the true top, and the gap of 2.7 eV is DD-RSH-CAM's by our DFT code. These values leave out spin–orbit coupling, which narrows the ground state's gap by 0.18 eV. DD-RSH-CAM's share of exact exchange falls from 100% at short range to 22% at long range, which is the inverse of the crystal's electronic permittivity, and is half way between at 0.4 Å.", "As the Fermi level rises through the gap, the defect's charge goes from +1 to 0, then −1. (+1/0) lies 1.31 eV above the valence-band top and 1.35 eV below the conduction-band bottom. (0/−1) lies 1.79 eV above the valence-band top and 0.87 eV below the conduction-band bottom.", "Counting from the valence-band top, the study from r²SCAN+rVV10's energies, in HSE06's gap of 2.0 eV, has (+1/0) at 0.83 eV; (0/−1) at 1.39 eV. That puts (+1/0) 1.17 eV and (0/−1) 0.61 eV below HSE06's conduction-band bottom.", "At a charge of +1, its nearest Se (at first 2.42 Å away) moves about 0.2 Å outwards. At a charge of 0, with one unpaired electron and 96% of the atoms' spin on one Se and one Cl, its nearest Se (at first 2.42 Å away) moves about 0.3 Å inwards. At a charge of −1, its nearest Se (at first 2.42 Å away) moves about 0.55 Å inwards.", "At a charge of +1, DD-RSH-CAM leaves a force of 0.9 eV/Å, net of any in the perfect cell, on an atom, so that state might gain up to some tenths of an eV by relaxing."]}, "run_times": {"this_property": ["Our DFT code, r²SCAN DFPT permittivity and Born charges with their ground state (9 atoms, 4×4×4 k-mesh, 6×6×6 k-mesh for the density and further k-points of its own for the field's response): 98 s on 16 vCPUs (Intel Xeon).", "Our DFT code, RPA@r²SCAN dielectric matrix at one q-point with its ground state (9 atoms, 2 k-points, 1,205 empty bands, 150 eV screening cutoff): 36 s on 16 vCPUs (Intel Xeon).", "Our DFT code, DD-RSH-CAM single point (9 atoms, 3×3×3 k-mesh): 33 s on 16 vCPUs (Intel Xeon).", "Our DFT code, DD-RSH-CAM's screened stand-in single point with band energies (9 atoms, 3×3×3 k-mesh, bands at 4 k-points): 56 s on 16 vCPUs (Intel Xeon).", "Our DFT code, r²SCAN single point, 2 runs (9 atoms): 6 s (3×3×3 k-mesh) and 9 s (5×5×5 k-mesh) on 4 vCPUs (Intel Xeon).", "Our DFT code, r²SCAN single point with band energies, 3 runs (9 atoms): from 11 s (3×3×3 k-mesh, bands at 46 k-points) to 15 s (4×4×4 k-mesh, bands at 4 k-points) on 4 vCPUs (Intel Xeon), summing to 37 s.", "Our DFT code, HSE06 single point with band energies (9 atoms, 3×3×3 k-mesh, bands at 4 k-points): 43 s on 16 vCPUs (Intel Xeon).", "Our DFT code, r²SCAN DFPT Γ-point phonons, permittivity and Born charges with their ground state (9 atoms, 4×4×4 k-mesh, 6×6×6 k-mesh for the density and further k-points of its own for the field's response): 74 s on 16 vCPUs (Intel Xeon).", "pydefect, finite-size charge corrections, 6 runs: 2 to 3 s each on 4 vCPUs, summing to 17 s.", "Its runs, timed or not, include those on the perfect crystal, and the semilocal search for the defect's structures."]}}